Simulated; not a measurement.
{"formula": "Hf3TiC2Sb2", "space_group": "P3m1", "property": "Bader charges", "method": {"name": "r²SCAN, with Bader's analysis of the density", "program": "our DFT code", "known_error": "In our tests on over 100 crystals, our DFT code's and VASP's mean charges of an element differed by 0.01 e in the median, and by about 0.3 e at most, in perchlorates, where our DFT code's match a calculation with all the electrons."}, "notes": ["Sites are numbered by element in the order of the structure's list, and are given only where an element's atoms differ by 0.05 e or more.", "A Bader charge is not an oxidation state: in a salt it's usually smaller, and in an alloy it also counts how the atoms share the space.", "Our own script averages the atoms' charges, and gives any maximum of the density on a bond between two like atoms of a non-metal or metalloid to those atoms.", "Electrons between the atoms, as in an electride, count as an atom's unless the density has a maximum there.", "The values leave out spin–orbit coupling."], "values": {"mean_charges_e": {"Hf": 1.68, "Ti": 1.51, "C": -2.23, "Sb": -1.05}, "charges_of_unlike_sites_e": {"C1": -2.27, "C2": -2.18}, "mean_basin_volumes_Å3": {"Hf": 13.3, "Ti": 9.9, "C": 14.7, "Sb": 27.3}}, "structure": {"cell": {"a": 3.379, "c": 13.543}, "sites": [["Hf", "1a", 0, 0, 0], ["Hf", "1a", 0, 0, 0.3339], ["Hf", "1b", "1/3", "2/3", 0.5118], ["Ti", "1b", "1/3", "2/3", 0.8334], ["C", "1c", "2/3", "1/3", 0.4228], ["C", "1c", "2/3", "1/3", 0.9124], ["Sb", "1a", 0, 0, 0.6789], ["Sb", "1b", "1/3", "2/3", 0.1672]], "relaxed_in": "r²SCAN", "starting_structure": "a calculated one from the Open Quantum Materials Database"}, "ground_state": {"method": "r²SCAN", "program": "our DFT code", "energy_above_hull_meV_per_atom": 36, "magnetic_order": "none"}, "run_times": {"this_property": ["Our DFT code, r²SCAN single point with Bader charges (8 atoms, 900 k-points): 53 s on 4 vCPUs (AMD EPYC)."]}}